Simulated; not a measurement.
{"material": "Pd(111) on TiO₂(101) (rutile structure)", "family": "metal films on oxides and halides", "design": {"metal": "Pd(111)", "substrate": "TiO2(101)"}, "interface": "Pd(111) on TiO₂(101) (rutile structure)", "metal_structure": "fcc", "model": "A clean film on a clean face, at 0 K. It is strained to a common cell with at least six of its atoms to a layer, and never to a smaller one or a multiple of that, even where the two lattices match, so it usually meets the face at many different sites. The work of adhesion is the work to part them, or twice the metal's surface energy if that is less. The contact angle follows from it by the Young–Dupré equation.", "method": "r²SCAN+rVV10 with PAW at 450 eV, in the DFT code. The learned potential PET-MAD searched for the face's reconstruction and the film's placing, and DFT relaxed the lowest that it found, with the ceramic's lower half held and the film's outer layers rigid. There is no dipole correction. Each material's crystal and surface energy, and an insulator's band edges, were calculated once beforehand, and aren't among this design's timed runs.", "check_against_measurements": {"summary": "The work of adhesion was compared with published wetting, mostly read at second hand (Harding 1970, Ogino 1973, Li 1992, Gladkikh 2015, and others). Nearly all is of liquid drops, whose works were divided by 0.78, the median ratio of the liquids' measured tensions to the calculated surface energies. On 46 pairs, changes were 0.73 J/m² off, against 0.84 for predicting none, but changes of substrate alone were no better than predicting none, and Fe, Co and Ni on silica came out about 1 J/m² too low. So the least change is supported only for a change of metal. A single contact angle, fitted to all pairs, does better, at 0.60. Pairs that reacted in the laboratory were left out, though some are allowed here, such as Ti on MgO. The angle was not scored, and the height and the barrier are unchecked. Three pairs that were found later, on Y₂O₃ and BaTiO₃, were missed by 0.4 to 0.6 J/m², and leave those figures nearly as they are. Only 16 of the listed crystals were compared, so the rest are unchecked, as are films of Sb, Bi and compounds.", "properties": {"work of adhesion": {"bar": "missed, with an error in a change of 0.73 J/m² where at most 0.45 was allowed, and 73% of signs right where 80% were needed", "least_change_taken_as_resolved": "0.8 J/m²"}}, "failed": {"a work of adhesion's change between two substrates": "an error in a change of 0.68 J/m², against a bar of 0.45 and 0.60 for predicting no change"}}, "warnings": ["A barrier below about 1 eV may be no barrier at all, since r²SCAN's Fermi level stops near its own conduction edge, which lies up to 0.8 eV below HSE06's.", "There is no Hubbard U, and no spin unless the metal is a magnet, so electrons that pass to the oxide's cations are poorly described."], "work_of_adhesion_J_per_m2": 1.21, "work_to_part_J_per_m2": 1.21, "work_to_part_before_sides_relax_J_per_m2": 1.49, "work_to_part_by_PET_MAD_J_per_m2": 0.81, "contact_angle_degrees": 111, "metal_surface_energy_J_per_m2": 1.89, "ceramic_surface_energy_mean_of_both_faces_J_per_m2": 1.44, "first_layer_above_highest_ceramic_atom_angstrom": 1.91, "first_layer_to_nearest_ceramic_atom": {"Pd–O": {"least_angstrom": 2.08, "mean_angstrom": 2.45}, "Pd–Ti": {"least_angstrom": 2.69, "mean_angstrom": 3.04}}, "area_angstrom2": 99.9, "film_principal_strains": [0.0388, -0.0219], "angle_as_laid_between_film_shortest_in_plane_bond_and_face_shortest_repeat_degrees": 7.5, "k_mesh": [4, 2, 1], "electron_barrier_with_HSE06_edges_eV": 0.82, "ceramic_HSE06_gap_on_its_mesh_eV": 3.39, "barrier_range_over_the_middle_atoms_eV": 0.47, "barrier_definition": "The bulk's HSE06 conduction edge, lined up on the electrostatic potential at the slab's middle atoms, less the slab's r²SCAN+rVV10 Fermi level. The range is the span of those atoms' line-ups. That span is between single sites of a thin, relaxed slab, and isn't the mean's error. In 101 test designs the innermost atoms alone moved the mean by at most about 0.25 eV.", "bulk_HSE06_and_r2SCAN_edges_seconds_on_16_CPUs": 7, "structure_relaxed_by_PET_MAD": {"cell_angstrom": [[-5.452, 4.583, 0.0], [-10.903, -9.167, 0.0], [0.0, 0.0, 28.606]], "elements": ["O", "O", "O", "O", "O", "O", "O", "O", "Ti", "Ti", "Ti", "Ti", "Ti", "Ti", "Ti", "Ti", "O", "O", "O", "O", "O", "O", "O", "O", "O", "O", "O", "O", "O", "O", "O", "O", "Ti", "Ti", "Ti", "Ti", "Ti", "Ti", "Ti", "Ti", "O", "O", "O", "O", "O", "O", "O", "O", "O", "O", "O", "O", "O", "O", "O", "O", "Ti", "Ti", "Ti", "Ti", "Ti", "Ti", "Ti", "Ti", "O", "O", "O", "O", "O", "O", "O", "O", "O", "O", "O", "O", "O", "O", "O", "O", "Ti", "Ti", "Ti", "Ti", "Ti", "Ti", "Ti", "Ti", "O", "O", "O", "O", "O", "O", "O", "O", "Pd", "Pd", "Pd", "Pd", "Pd", "Pd", "Pd", "Pd", "Pd", "Pd", "Pd", "Pd", "Pd", "Pd", "Pd", "Pd", "Pd", "Pd", "Pd", "Pd", "Pd", "Pd", "Pd", "Pd", "Pd", "Pd", "Pd", "Pd", "Pd", "Pd", "Pd", "Pd", "Pd", "Pd", "Pd", "Pd", "Pd", "Pd", "Pd", "Pd", "Pd", "Pd", "Pd", "Pd", "Pd", "Pd", "Pd", "Pd", "Pd", "Pd", "Pd", "Pd", "Pd", "Pd", "Pd", "Pd", "Pd", "Pd", "Pd", "Pd"], "positions_angstrom": [[-9.826, -1.323, 5.5], [-9.826, -5.907, 5.5], [-4.374, 3.26, 5.5], [-4.374, -1.323, 5.5], [-7.1, -0.968, 5.5], [-7.1, -5.552, 5.5], [-12.551, -5.552, 5.5], [-1.648, -0.968, 5.5], [-8.551, -4.825, 6.308], [-14.002, -4.825, 6.308], [-3.099, -0.242, 6.308], [-8.551, -0.242, 6.308], [-5.825, -2.05, 6.308], [-11.277, -2.05, 6.308], [-11.277, -6.633, 6.308], [-5.825, 2.534, 6.308], [-7.477, -3.198, 6.947], [-12.928, -3.198, 6.947], [-2.025, 1.386, 6.947], [-7.477, 1.386, 6.947], [-10.203, -3.677, 6.947], [-10.203, -8.261, 6.947], [-4.751, 0.906, 6.947], [-4.751, -3.677, 6.947], [-5.959, -1.374, 7.987], [-11.411, -1.374, 7.987], [-11.411, -5.957, 7.987], [-5.959, 3.21, 7.987], [-8.685, -0.918, 7.987], [-8.685, -5.501, 7.987], [-14.137, -5.501, 7.987], [-3.234, -0.918, 7.987], [-10.287, -4.426, 8.648], [-15.739, -4.426, 8.648], [-4.836, 0.157, 8.648], [-10.287, 0.157, 8.648], [-7.561, -2.449, 8.649], [-13.013, -2.449, 8.649], [-13.013, -7.032, 8.649], [-7.561, 2.135, 8.649], [-9.074, -3.189, 9.462], [-14.526, -3.189, 9.462], [-3.622, 1.395, 9.462], [-9.074, 1.395, 9.462], [-6.348, -3.686, 9.462], [-11.8, -3.686, 9.462], [-11.8, -8.27, 9.462], [-6.348, 0.897, 9.462], [-7.53, -1.41, 10.451], [-7.538, -5.994, 10.452], [-12.999, -5.996, 10.469], [-2.094, -1.407, 10.47], [-10.264, -0.882, 10.448], [-10.263, -5.477, 10.444], [-4.82, 3.704, 10.468], [-4.814, -0.878, 10.475], [-6.313, -4.698, 11.228], [-11.772, -4.724, 11.219], [-0.883, -0.124, 11.25], [-6.316, -0.104, 11.252], [-9.034, -2.163, 11.212], [-9.041, -6.762, 11.22], [-3.614, 2.412, 11.258], [-3.6, -2.175, 11.248], [-10.672, -3.196, 11.915], [-10.666, -7.774, 11.948], [-5.255, 1.422, 11.95], [-5.232, -3.183, 11.943], [-7.947, -3.691, 11.923], [-13.384, -3.692, 11.94], [-2.519, 0.895, 11.972], [-7.975, 0.87, 11.923], [-9.132, -1.422, 12.942], [-9.125, -5.988, 12.946], [-14.584, -5.991, 12.985], [-3.676, -1.436, 13.001], [-6.412, -0.88, 12.98], [-11.86, -0.888, 12.951], [-11.831, -5.472, 12.961], [-6.415, 3.721, 12.976], [-8.086, -4.457, 13.576], [-13.482, -4.464, 13.594], [-2.645, 0.127, 13.644], [-8.121, 0.132, 13.605], [-10.794, -2.421, 13.556], [-10.772, -7.012, 13.607], [-5.389, 2.168, 13.645], [-5.379, -2.424, 13.619], [-6.833, -3.243, 14.395], [-12.215, -3.232, 14.418], [-12.24, -7.8, 14.395], [-6.92, 1.422, 14.351], [-9.521, -3.624, 14.374], [-14.921, -3.639, 14.374], [-4.158, 0.908, 14.386], [-9.619, 0.833, 14.407], [-9.906, -0.29, 16.29], [-12.779, 3.39, 16.341], [-10.195, 2.468, 16.385], [-12.183, -2.111, 16.303], [-15.02, 1.561, 16.389], [-12.448, 0.645, 16.395], [-14.387, -3.923, 16.407], [-17.259, -0.288, 16.366], [-14.718, -1.177, 16.368], [-16.422, -5.798, 16.378], [-19.374, -2.064, 16.387], [-16.911, -3.024, 16.417], [-18.485, -7.623, 16.399], [-21.386, -3.997, 16.388], [-18.918, -4.929, 16.434], [-10.848, 1.014, 18.646], [-8.298, 0.088, 18.605], [-11.196, 3.763, 18.599], [-13.024, -0.804, 18.569], [-10.485, -1.709, 18.54], [-13.405, 1.942, 18.639], [-15.249, -2.629, 18.64], [-12.707, -3.546, 18.627], [-15.599, 0.116, 18.644], [-17.378, -4.503, 18.674], [-14.843, -5.397, 18.636], [-17.764, -1.708, 18.641], [-19.549, -6.357, 18.646], [-16.991, -7.253, 18.649], [-19.904, -3.579, 18.666], [-11.828, 2.303, 20.859], [-9.284, 1.386, 20.859], [-6.74, 0.47, 20.859], [-14.009, 0.47, 20.859], [-11.465, -0.447, 20.859], [-8.921, -1.364, 20.859], [-16.19, -1.364, 20.859], [-13.646, -2.28, 20.859], [-11.101, -3.197, 20.859], [-18.37, -3.197, 20.859], [-15.826, -4.114, 20.859], [-13.282, -5.03, 20.859], [-20.551, -5.03, 20.859], [-18.007, -5.947, 20.859], [-15.463, -6.864, 20.859], [-9.89, -0.142, 23.106], [-12.797, 3.525, 23.106], [-10.253, 2.608, 23.106], [-12.07, -1.975, 23.106], [-14.978, 1.692, 23.106], [-12.434, 0.775, 23.106], [-14.251, -3.808, 23.106], [-17.159, -0.142, 23.106], [-14.615, -1.058, 23.106], [-16.432, -5.642, 23.106], [-19.339, -1.975, 23.106], [-16.795, -2.892, 23.106], [-18.612, -7.475, 23.106], [-21.52, -3.808, 23.106], [-18.976, -4.725, 23.106]]}, "structure_relaxed_by_DFT": {"cell_angstrom": [[-5.452, 4.583, 0.0], [-10.903, -9.167, 0.0], [0.0, 0.0, 28.606]], "elements": ["O", "O", "O", "O", "O", "O", "O", "O", "Ti", "Ti", "Ti", "Ti", "Ti", "Ti", "Ti", "Ti", "O", "O", "O", "O", "O", "O", "O", "O", "O", "O", "O", "O", "O", "O", "O", "O", "Ti", "Ti", "Ti", "Ti", "Ti", "Ti", "Ti", "Ti", "O", "O", "O", "O", "O", "O", "O", "O", "O", "O", "O", "O", "O", "O", "O", "O", "Ti", "Ti", "Ti", "Ti", "Ti", "Ti", "Ti", "Ti", "O", "O", "O", "O", "O", "O", "O", "O", "O", "O", "O", "O", "O", "O", "O", "O", "Ti", "Ti", "Ti", "Ti", "Ti", "Ti", "Ti", "Ti", "O", "O", "O", "O", "O", "O", "O", "O", "Pd", "Pd", "Pd", "Pd", "Pd", "Pd", "Pd", "Pd", "Pd", "Pd", "Pd", "Pd", "Pd", "Pd", "Pd", "Pd", "Pd", "Pd", "Pd", "Pd", "Pd", "Pd", "Pd", "Pd", "Pd", "Pd", "Pd", "Pd", "Pd", "Pd", "Pd", "Pd", "Pd", "Pd", "Pd", "Pd", "Pd", "Pd", "Pd", "Pd", "Pd", "Pd", "Pd", "Pd", "Pd", "Pd", "Pd", "Pd", "Pd", "Pd", "Pd", "Pd", "Pd", "Pd", "Pd", "Pd", "Pd", "Pd", "Pd", "Pd"], "positions_angstrom": [[-9.826, -1.323, 5.5], [-9.826, -5.907, 5.5], [-4.374, 3.26, 5.5], [-4.374, -1.323, 5.5], [-7.1, -0.968, 5.5], [-7.1, -5.552, 5.5], [-12.551, -5.552, 5.5], [-1.648, -0.968, 5.5], [-8.551, -4.825, 6.308], [-14.002, -4.825, 6.308], [-3.099, -0.242, 6.308], [-8.551, -0.242, 6.308], [-5.825, -2.05, 6.308], [-11.277, -2.05, 6.308], [-11.277, -6.633, 6.308], [-5.825, 2.534, 6.308], [-7.477, -3.198, 6.947], [-12.928, -3.198, 6.947], [-2.025, 1.386, 6.947], [-7.477, 1.386, 6.947], [-10.203, -3.677, 6.947], [-10.203, -8.261, 6.947], [-4.751, 0.906, 6.947], [-4.751, -3.677, 6.947], [-5.959, -1.374, 7.987], [-11.411, -1.374, 7.987], [-11.411, -5.957, 7.987], [-5.959, 3.21, 7.987], [-8.685, -0.918, 7.987], [-8.685, -5.501, 7.987], [-14.137, -5.501, 7.987], [-3.234, -0.918, 7.987], [-10.287, -4.426, 8.648], [-15.739, -4.426, 8.648], [-4.836, 0.157, 8.648], [-10.287, 0.157, 8.648], [-7.561, -2.449, 8.649], [-13.013, -2.449, 8.649], [-13.013, -7.032, 8.649], [-7.561, 2.135, 8.649], [-9.074, -3.189, 9.462], [-14.526, -3.189, 9.462], [-3.622, 1.395, 9.462], [-9.074, 1.395, 9.462], [-6.348, -3.686, 9.462], [-11.8, -3.686, 9.462], [-11.8, -8.27, 9.462], [-6.348, 0.897, 9.462], [-7.527, -1.412, 10.416], [-7.535, -5.998, 10.422], [-12.999, -5.999, 10.435], [-2.094, -1.418, 10.438], [-10.262, -0.874, 10.415], [-10.262, -5.468, 10.414], [-4.819, 3.708, 10.436], [-4.81, -0.873, 10.447], [-6.322, -4.668, 11.223], [-11.8, -4.721, 11.196], [-0.905, -0.109, 11.227], [-6.326, -0.079, 11.247], [-9.047, -2.167, 11.19], [-9.052, -6.773, 11.207], [-3.638, 2.38, 11.255], [-3.625, -2.195, 11.24], [-10.684, -3.179, 11.886], [-10.678, -7.756, 11.914], [-5.261, 1.435, 11.929], [-5.23, -3.176, 11.929], [-7.952, -3.698, 11.896], [-13.394, -3.698, 11.923], [-2.526, 0.885, 11.937], [-7.977, 0.854, 11.904], [-9.128, -1.429, 12.91], [-9.125, -5.98, 12.92], [-14.573, -5.991, 12.964], [-3.664, -1.445, 12.98], [-6.406, -0.89, 12.957], [-11.864, -0.88, 12.93], [-11.824, -5.46, 12.936], [-6.406, 3.726, 12.945], [-8.09, -4.47, 13.566], [-13.471, -4.492, 13.594], [-2.639, 0.096, 13.652], [-8.106, 0.098, 13.611], [-10.793, -2.402, 13.534], [-10.765, -6.992, 13.596], [-5.387, 2.216, 13.665], [-5.358, -2.392, 13.653], [-6.849, -3.229, 14.342], [-12.232, -3.208, 14.37], [-12.264, -7.776, 14.326], [-6.938, 1.441, 14.288], [-9.543, -3.631, 14.32], [-14.938, -3.645, 14.301], [-4.173, 0.903, 14.326], [-9.647, 0.773, 14.346], [-9.92, -0.314, 16.212], [-12.794, 3.391, 16.242], [-10.222, 2.484, 16.264], [-12.173, -2.143, 16.238], [-15.006, 1.53, 16.319], [-12.46, 0.601, 16.288], [-14.38, -3.967, 16.315], [-17.261, -0.329, 16.295], [-14.721, -1.228, 16.27], [-16.431, -5.828, 16.264], [-19.388, -2.105, 16.318], [-16.915, -3.057, 16.317], [-18.53, -7.63, 16.305], [-21.427, -4.014, 16.291], [-18.934, -4.945, 16.31], [-10.861, 1.028, 18.532], [-8.316, 0.099, 18.511], [-11.21, 3.776, 18.508], [-13.035, -0.796, 18.47], [-10.496, -1.696, 18.461], [-13.412, 1.948, 18.538], [-15.256, -2.636, 18.538], [-12.707, -3.548, 18.533], [-15.603, 0.116, 18.543], [-17.388, -4.494, 18.56], [-14.852, -5.393, 18.542], [-17.772, -1.715, 18.55], [-19.565, -6.349, 18.539], [-17.008, -7.248, 18.548], [-19.92, -3.578, 18.558], [-11.83, 2.322, 20.746], [-9.285, 1.406, 20.746], [-6.741, 0.489, 20.746], [-14.01, 0.489, 20.746], [-11.466, -0.428, 20.746], [-8.922, -1.344, 20.746], [-16.191, -1.344, 20.746], [-13.647, -2.261, 20.746], [-11.103, -3.178, 20.746], [-18.371, -3.178, 20.746], [-15.827, -4.094, 20.746], [-13.283, -5.011, 20.746], [-20.552, -5.011, 20.746], [-18.008, -5.928, 20.746], [-15.464, -6.844, 20.746], [-9.891, -0.122, 22.992], [-12.799, 3.545, 22.992], [-10.254, 2.628, 22.992], [-12.072, -1.955, 22.992], [-14.979, 1.711, 22.992], [-12.435, 0.795, 22.992], [-14.252, -3.789, 22.992], [-17.16, -0.122, 22.992], [-14.616, -1.039, 22.992], [-16.433, -5.622, 22.992], [-19.341, -1.955, 22.992], [-16.796, -2.872, 22.992], [-18.614, -7.455, 22.992], [-21.521, -3.789, 22.992], [-18.977, -4.705, 22.992]]}, "run_times": ["search of a film's placings with PET-MAD (156 atoms): 84 s on 16 vCPUs (Intel Xeon).", "r²SCAN+rVV10 relaxation of a slab, 5 runs (60 to 156 atoms): 56 to 570 s each on 16 vCPUs (AMD EPYC, Intel Xeon).", "r²SCAN+rVV10 levels of a slab (156 atoms): 160 s on 16 vCPUs (AMD EPYC)."]}